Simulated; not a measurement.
{"material": "amorphous SiO₂/largely crystalline HfO₂ with an oxide layer of Be, at 10.9×10¹⁴ cations/cm²", "family": "thinner and thicker dipole layers between amorphous silica and largely crystalline hafnia", "design": {"dopant": "Be", "codopant": null, "share": 50, "cations": 12}, "added_cations_1e14_per_cm2": {"Be": 10.88}, "method": "Learned potentials made this structure. NEP89 quenched the two films, and PET-MAD relaxed them, and then, with every mass set to 25 u, melted the middle of the stack at 5000 K, held it at 3200 K for 4.5 ps, cooled it to 1400 K in 9 ps and then to 100 K, and relaxed it. r²SCAN at 500 eV (PAW, Γ point, dipole correction) then relaxed it for up to 12 steps, towards 0.12 eV/Å. Atoms tagged 0 stayed where the potentials put them, and those tagged 2 moved as one body. The undoped stacks' and crystalline oxides' values were calculated beforehand in the DFT code, with the same PAW files. A threshold shift is the vacuum step of a blank, which is the same stack with a layer of HfO₂, less this stack's. The blank's layer has as many cations as this one. What HSE06 adds to the blank is taken from a blank with eight. No cell was tested for whether bonds still join the silica to the hafnia.", "check_against_measurements": "At this dose the method failed its check. With La, Al and Y, mean shifts from the blank were 0.37 V off, where predicting no shift gives 0.29, though the three came out in the measured order. From the stack with no layer, which wasn't the check's zero, they were 0.20 V off. The measured values were interpolated or scaled from other doses, and the other elements and quantities are unchecked at this one. No measured shift was compared for Be.", "limits": "There is no silicon channel, gate metal or fixed charge, and the layer was put at the interface by hand. The potentials have no explicit long-range electrostatics. PET-MAD's energies favour large dipoles more than r²SCAN's do, so it probably exaggerates differences between layers. The slab's free faces can set its gap. The melt's height is fixed by an assumed volume for each oxide, which the added thickness mostly repeats.", "note": "This is one small glass. Its step scatters from glass to glass by 0.6 to 1.2 V, depending on the layer, so only the mean of many is a prediction. A state's shares are as the DFT code divides it among the atoms, and another division would give other shares.", "zero_of_the_shifts": "The blank only adds HfO₂ to HfO₂, which should shift nothing, yet its vacuum step lies 0.41 ± 0.05 V from that of the stack with no layer, for an unknown cause. So the zero of these shifts is unsure by about that much, and those from the blank were mostly more negative than the measured ones. This layer's mean shift is negative from the blank and positive from the stack with no layer, so the calculation doesn't show which way it moves a threshold.", "threshold_shift_of_all_cells_V": {"mean": -0.054, "standard_error": 0.084, "cells": 128, "mean_from_the_stack_with_no_layer": 0.356}, "r2SCAN": {"vacuum_step_hafnia_less_silica_eV": -1.23, "slab_gap_eV": 4.255, "highest_filled_state_shares": {"O": 0.94, "Si": 0.0, "Hf": 0.05, "Be": 0.01}, "lowest_empty_state_shares": {"O": 0.4, "Si": 0.0, "Hf": 0.6, "Be": 0.0}, "threshold_shift_V": 0.088, "largest_force_left_eV_per_angstrom": 0.11, "dopants": {"Be": {"effective_coordination_number": 3.31, "oxygen_bond_angstrom": 1.601, "share_of_its_oxygens_on_Si": 0.41, "share_of_its_oxygens_on_Hf": 0.63}}, "Si_O_Si_bridges": 43, "oxygens_on_one_Si": 11, "O_O_bonds": 0}, "structure_from_the_learned_potentials": {"cell_angstrom": [10.5, 10.5, 28.0], "elements": "O O O O O O Si O Si Si Si O O O O O Si Si Si O O O O O O Si Si Si O O O Si O O O O Si O O O O Si O O O O Si Si O O Si Si O O Si O O O O O Si Si Si Si O O O Si O O O Si O O Hf O O Hf O Hf O O O Hf O Hf O O O O Hf O Hf Hf Hf Hf O O O O O O Hf O O O Hf O Hf O O O O Hf O O Hf Hf O O O Hf O O Hf O Hf O O O Hf Hf O O O Hf Hf O O O O Hf O O Be O Be Be Be O O Be O O O O O O Be Be O Be Be Be Be Be O O", "tags": "101110011011010001010010011000100001011110010000100011110011111001010101211122122221221112212111211211222111121122221212211221122111221221112221111111111111111111111111", "positions_angstrom": [[7.915, 2.667, 9.671], [5.072, 6.774, 6.385], [5.507, 6.289, 9.928], [8.186, 4.456, 11.712], [1.279, 8.225, 11.807], [7.881, 7.636, 6.048], [1.552, 8.604, 6.39], [6.65, 8.513, 10.825], [4.111, 5.515, 9.735], [4.148, 9.952, 6.223], [1.256, 0.752, 13.565], [3.175, 6.259, 10.933], [2.979, 3.093, 6.292], [3.869, 6.561, 14.153], [3.766, 5.393, 8.115], [9.77, 1.144, 8.479], [4.413, 2.364, 6.524], [7.822, 9.603, 11.09], [8.202, 1.289, 8.883], [4.301, 3.989, 10.238], [1.189, 4.68, 7.874], [5.832, 3.13, 6.216], [2.38, 0.353, 12.487], [2.469, 7.542, 7.255], [9.342, 5.638, 5.326], [1.433, 6.643, 11.357], [3.826, 0.717, 11.859], [9.357, 4.074, 5.773], [6.7, 7.83, 8.239], [0.802, 9.751, 7.254], [1.067, 6.636, 9.754], [0.252, 5.694, 8.735], [4.373, 0.968, 5.675], [9.897, 6.681, 7.734], [2.63, 5.498, 5.792], [8.12, 6.572, 10.162], [3.447, 0.871, 8.677], [8.86, 1.928, 11.963], [0.736, 10.038, 9.959], [6.289, 2.773, 11.67], [1.882, 5.835, 12.784], [7.42, 2.819, 6.495], [1.883, 1.278, 8.493], [3.894, 2.309, 12.267], [0.444, 3.66, 5.685], [4.423, 2.023, 8.112], [1.805, 4.212, 6.417], [0.62, 0.262, 8.493], [7.604, 10.204, 12.604], [3.784, 10.035, 7.815], [9.432, 7.019, 6.194], [6.34, 7.835, 6.662], [6.553, 3.431, 14.847], [9.855, 4.766, 9.699], [6.739, 7.291, 9.759], [6.16, 0.839, 15.315], [8.34, 2.939, 5.087], [7.462, 1.465, 7.429], [3.994, 6.166, 16.714], [3.778, 0.599, 10.236], [4.846, 3.462, 11.675], [9.073, 5.51, 10.905], [3.442, 5.473, 15.357], [3.541, 6.37, 6.84], [8.438, 3.956, 7.171], [7.709, 0.065, 9.795], [2.795, 9.296, 5.517], [7.851, 2.913, 11.276], [5.598, 9.187, 6.097], [1.492, 0.026, 14.987], [0.24, 7.899, 5.651], [0.284, 9.439, 11.385], [7.781, 3.081, 20.894], [6.262, 8.21, 13.766], [4.832, 6.439, 18.489], [9.655, 4.136, 14.546], [7.78, 10.082, 20.895], [3.942, 1.327, 21.392], [1.358, 1.663, 18.426], [1.277, 6.576, 22.487], [7.825, 1.329, 22.852], [10.309, 6.578, 21.093], [10.308, 3.078, 21.095], [10.232, 3.027, 18.18], [2.572, 4.827, 22.863], [1.277, 3.076, 22.487], [3.896, 8.385, 19.087], [3.916, 1.287, 19.328], [9.079, 1.658, 19.257], [7.824, 4.829, 22.85], [6.532, 3.076, 22.482], [3.938, 0.172, 16.98], [9.194, 4.827, 21.379], [3.012, 2.932, 18.59], [7.084, 3.122, 18.824], [8.267, 10.269, 18.738], [0.131, 1.327, 22.908], [1.309, 4.234, 18.597], [10.242, 6.111, 11.916], [5.385, 1.326, 22.913], [6.38, 5.103, 18.78], [1.766, 6.87, 18.262], [1.278, 10.076, 22.488], [0.13, 4.828, 22.909], [2.531, 6.58, 20.906], [9.023, 4.675, 19.239], [0.248, 5.771, 14.121], [1.885, 4.885, 15.298], [7.942, 4.757, 15.48], [10.307, 10.076, 21.096], [9.316, 0.194, 17.125], [6.568, 1.13, 19.091], [5.055, 10.077, 21.1], [6.531, 6.576, 22.481], [2.572, 1.33, 22.864], [5.384, 8.326, 22.912], [7.959, 0.039, 15.684], [9.195, 1.327, 21.38], [1.626, 9.065, 17.48], [2.53, 3.081, 20.904], [7.782, 6.581, 20.894], [8.016, 6.536, 18.754], [6.316, 5.871, 14.747], [2.572, 8.329, 22.861], [3.944, 8.326, 21.39], [8.961, 8.344, 19.203], [5.025, 2.338, 15.853], [5.384, 4.826, 22.912], [7.824, 8.328, 22.849], [0.294, 2.711, 16.271], [5.082, 10.262, 18.527], [1.922, 0.439, 16.85], [0.13, 8.326, 22.909], [5.055, 3.077, 21.1], [8.503, 6.294, 16.814], [6.532, 10.076, 22.482], [9.195, 8.327, 21.379], [6.805, 9.88, 17.424], [8.793, 6.504, 14.299], [6.352, 7.652, 18.562], [5.056, 6.576, 21.098], [3.942, 4.826, 21.391], [2.53, 10.083, 20.905], [3.59, 4.92, 19.249], [2.412, 8.251, 18.553], [8.214, 3.379, 17.156], [1.659, 3.18, 15.554], [8.89, 0.838, 12.993], [6.115, 9.607, 13.057], [9.275, 8.894, 11.143], [4.801, 4.764, 12.665], [10.094, 2.512, 14.79], [4.929, 10.31, 12.516], [2.872, 2.485, 16.43], [0.006, 0.004, 12.679], [0.337, 7.133, 15.728], [5.236, 2.962, 17.695], [8.391, 8.64, 15.284], [5.58, 4.55, 14.189], [3.522, 5.828, 12.663], [1.046, 2.323, 13.972], [7.666, 7.706, 14.278], [9.22, 7.34, 15.74], [2.01, 5.567, 19.015], [5.421, 7.018, 14.231], [1.126, 7.594, 17.006], [9.067, 1.278, 14.512], [4.276, 4.125, 15.032]]}, "structure_after_r2SCAN": {"cell_angstrom": [10.5, 10.5, 28.0], "elements": "O O O O O O Si O Si Si Si O O O O O Si Si Si O O O O O O Si Si Si O O O Si O O O O Si O O O O Si O O O O Si Si O O Si Si O O Si O O O O O Si Si Si Si O O O Si O O O Si O O Hf O O Hf O Hf O O O Hf O Hf O O O O Hf O Hf Hf Hf Hf O O O O O O Hf O O O Hf O Hf O O O O Hf O O Hf Hf O O O Hf O O Hf O Hf O O O Hf Hf O O O Hf Hf O O O O Hf O O Be O Be Be Be O O Be O O O O O O Be Be O Be Be Be Be Be O O", "tags": "101110011011010001010010011000100001011110010000100011110011111001010101211122122221221112212111211211222111121122221212211221122111221221112221111111111111111111111111", "positions_angstrom": [[7.914, 2.682, 9.626], [5.072, 6.774, 6.385], [5.488, 6.174, 9.914], [8.124, 4.405, 11.666], [1.195, 8.17, 11.802], [7.881, 7.636, 6.048], [1.552, 8.604, 6.39], [6.557, 8.465, 10.761], [4.05, 5.474, 9.738], [4.148, 9.952, 6.223], [1.106, 0.618, 13.439], [3.148, 6.264, 10.926], [2.979, 3.093, 6.292], [3.674, 6.416, 14.065], [3.766, 5.393, 8.115], [9.77, 1.144, 8.479], [4.413, 2.364, 6.524], [7.753, 9.532, 11.003], [8.202, 1.289, 8.883], [4.105, 3.924, 10.219], [1.189, 4.68, 7.874], [5.832, 3.13, 6.216], [2.255, 0.286, 12.369], [2.469, 7.542, 7.255], [9.342, 5.638, 5.326], [1.37, 6.603, 11.338], [3.741, 0.618, 11.835], [9.357, 4.074, 5.773], [6.7, 7.83, 8.239], [0.802, 9.751, 7.254], [1.059, 6.636, 9.736], [0.252, 5.694, 8.735], [4.373, 0.968, 5.675], [9.897, 6.681, 7.734], [2.63, 5.498, 5.792], [8.054, 6.509, 10.104], [3.447, 0.871, 8.677], [8.699, 1.846, 11.924], [0.725, 9.973, 9.915], [6.177, 2.735, 11.506], [1.756, 5.652, 12.666], [7.42, 2.819, 6.495], [1.883, 1.278, 8.493], [3.863, 2.191, 12.303], [0.444, 3.66, 5.685], [4.423, 2.023, 8.112], [1.805, 4.212, 6.417], [0.62, 0.262, 8.493], [7.494, 10.066, 12.531], [3.784, 10.035, 7.815], [9.432, 7.019, 6.194], [6.34, 7.835, 6.662], [6.321, 3.234, 14.62], [9.849, 4.747, 9.674], [6.673, 7.22, 9.727], [5.98, 0.641, 15.161], [8.34, 2.939, 5.087], [7.462, 1.465, 7.429], [3.725, 5.978, 16.595], [3.78, 0.583, 10.218], [4.722, 3.372, 11.62], [9.002, 5.46, 10.851], [3.205, 5.296, 15.232], [3.541, 6.37, 6.84], [8.438, 3.956, 7.171], [7.66, 0.057, 9.759], [2.795, 9.296, 5.517], [7.755, 2.879, 11.224], [5.598, 9.187, 6.097], [1.299, -0.188, 14.811], [0.24, 7.899, 5.651], [0.198, 9.351, 11.299], [7.509, 2.795, 20.675], [6.095, 7.975, 13.58], [4.601, 6.178, 18.353], [9.468, 3.914, 14.401], [7.509, 9.796, 20.676], [3.671, 1.042, 21.172], [1.105, 1.403, 18.261], [1.005, 6.291, 22.267], [7.553, 1.044, 22.632], [10.037, 6.293, 20.873], [10.036, 2.792, 20.875], [9.978, 2.769, 18.017], [2.3, 4.541, 22.643], [1.006, 2.791, 22.268], [3.63, 8.113, 18.891], [3.669, 1.011, 19.104], [8.808, 1.388, 19.049], [7.552, 4.543, 22.63], [6.26, 2.79, 22.262], [3.674, -0.133, 16.778], [8.923, 4.542, 21.16], [2.758, 2.658, 18.389], [6.834, 2.84, 18.611], [8.02, 9.983, 18.527], [-0.141, 1.041, 22.688], [1.055, 3.971, 18.4], [10.134, 6.104, 11.858], [5.113, 1.04, 22.693], [6.14, 4.835, 18.589], [1.474, 6.603, 18.071], [1.006, 9.79, 22.268], [-0.141, 4.542, 22.689], [2.259, 6.294, 20.686], [8.768, 4.394, 19.031], [0.06, 5.56, 13.977], [1.665, 4.681, 15.149], [7.732, 4.51, 15.304], [10.035, 9.791, 20.877], [9.11, -0.085, 16.946], [6.315, 0.85, 18.866], [4.784, 9.791, 20.88], [6.26, 6.29, 22.261], [2.3, 1.044, 22.644], [5.112, 8.04, 22.693], [7.76, -0.212, 15.496], [8.923, 1.042, 21.16], [1.365, 8.803, 17.299], [2.258, 2.796, 20.685], [7.51, 6.295, 20.675], [7.769, 6.268, 18.546], [6.096, 5.7, 14.718], [2.3, 8.043, 22.642], [3.672, 8.041, 21.17], [8.715, 8.058, 18.994], [4.804, 2.122, 15.632], [5.113, 4.541, 22.693], [7.552, 8.042, 22.63], [0.094, 2.476, 16.125], [4.834, 9.982, 18.294], [1.661, 0.178, 16.693], [-0.142, 8.04, 22.69], [4.784, 2.791, 20.88], [8.301, 6.046, 16.627], [6.26, 9.79, 22.262], [8.923, 8.041, 21.16], [6.584, 9.604, 17.205], [8.569, 6.248, 14.116], [6.113, 7.395, 18.357], [4.784, 6.29, 20.878], [3.671, 4.541, 21.172], [2.258, 9.797, 20.686], [3.334, 4.638, 19.034], [2.157, 7.967, 18.346], [7.979, 3.116, 16.947], [1.452, 2.933, 15.378], [8.713, 0.722, 12.911], [5.979, 9.372, 12.888], [9.199, 8.81, 10.99], [4.683, 4.673, 12.595], [9.897, 2.326, 14.674], [4.784, 10.14, 12.476], [2.653, 2.222, 16.245], [-0.139, -0.078, 12.544], [0.102, 6.914, 15.545], [5.014, 2.698, 17.48], [8.212, 8.395, 15.085], [5.362, 4.407, 14.114], [3.404, 5.722, 12.582], [0.902, 2.177, 13.866], [7.484, 7.457, 14.094], [8.993, 7.08, 15.552], [1.764, 5.289, 18.78], [5.23, 6.844, 14.158], [0.85, 7.353, 16.838], [8.897, 1.095, 14.416], [4.053, 3.962, 14.916]]}, "run_times": ["melt and quench of 2 cells with the learned potential PET-MAD, 64 runs (168 atoms): 2,757 to 4,748 s each on 4 vCPUs (AMD EPYC, Intel Xeon).", "r²SCAN relaxation, 128 runs (168 atoms): 110 to 756 s each on 16 vCPUs (AMD EPYC, Intel Xeon).", "HSE06 single point, 4 runs (168 atoms): 396 to 638 s each on 16 vCPUs (AMD EPYC, Intel Xeon)."]}